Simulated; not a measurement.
{"formula": "BiTeCl", "space_group": "P6_3mc", "property": "lattice thermal conductivity", "of": {"temperature_K": 300}, "method": {"name": "the phonons' Boltzmann equation with three-phonon, four-phonon and isotope scattering, and wave-like tunnelling between branches, on forces from r²SCAN+rVV10", "program": "The DFT code, phono3py 4.13 and FourPhonon 1.3, with our own scripts for the force constants", "known_error": "In our test of r²SCAN+rVV10 near 300 K on 14 crystals of layers or chains, and none of molecules, it was typically a factor of 1.4 from the measured value, and mostly too high."}, "notes": ["The crystal is taken as perfectly ordered, and any mixing of its elements on one kind of site, as in a solid solution, would usually lower the conductivity, and greatly if their masses differ widely.", "The conductivity is a mean over directions, for the perfect lattice as it is at 0 K, whether or not that survives to this temperature.", "The force constants were fitted to the forces in 124 randomly displaced supercells, with Born charges found by perturbation theory with r²SCAN.", "Across weak bonds the value is the least sure: in three layered crystals, other random supercells moved it by 11 to 24%, and the ratio of the best direction to the worst by up to 37%.", "The strongest bonds set the cubic forces' share, which says little of a loosely held atom.", "The carriers' medians are weighted by the heat that each mode carries, and that of the free path needn't be the product of the other two. These medians follow whichever modes still carry the heat, so more scattering can raise them.", "The carriers' speed along a direction is only its part that way, and the figures that name no direction are of the mean.", "Branches are counted from the lowest at each wavevector.", "The phonons' mesh has 2,023 wavevectors, and a listed mode's share of the heat is that of all its equivalent wavevectors together. The modes nearest Γ also stand for the longer waves that the mesh misses, so their shares, and those of the lowest frequencies, depend on the mesh.", "Tunnelling between branches is in the conductivity, and is left out of the shares of the heat and of the medians.", "Wavevectors q are in the reciprocal axes of the conventional cell.", "The vibrations are calculated without spin–orbit coupling, which can shift them with such heavy atoms.", "The remaining notes are on the crystal's structure and ground state.", "Without spin–orbit coupling, the gap in r²SCAN+rVV10 of a compound of Pb, Bi or Po can be far wider than the real one, as it is in PbTe and Bi₂Te₃.", "With spin–orbit coupling a gap in r²SCAN+rVV10 is usually too narrow, so it needn't be nearer the real one than the gap without."], "values": {"conductivity_W_per_m_K": 2.5, "conductivity_by_axis_W_per_m_K": {"a": 3.3, "b": 3.3, "c": 0.81}, "isotopically_pure_conductivity_W_per_m_K": 2.5, "conductivity_in_100_nm_grains_W_per_m_K": 1.7, "conductivity_by_axis_within_one_100_nm_grain_W_per_m_K": {"a": 2.3, "b": 2.3, "c": 0.5}, "frequency_below_which_heat_is_carried_in_100_nm_grains_cm-1": {"50%": 37, "90%": 101}, "percent_of_heat_by_the_lowest_three_branches_in_100_nm_grains": 49, "lattice_thermal_diffusivity_mm2_per_s": 2.0, "isochoric_heat_capacity_MJ_per_m3_K": 1.23, "heat_carriers": {"median_free_path_nm": 25, "median_speed_km_per_s": 1.4, "median_lifetime_ps": 18, "percent_of_heat_capacity_that_carries_half_the_heat": 2.6}, "heat_carriers_along_the_best_direction": {"median_speed_km_per_s": 1.1, "median_lifetime_ps": 17, "percent_of_heat_capacity_that_carries_half_the_heat": 1.8}, "heat_carriers_along_the_worst_direction": {"median_speed_km_per_s": 0.83, "median_lifetime_ps": 34, "percent_of_heat_capacity_that_carries_half_the_heat": 0.35}, "frequency_below_which_heat_is_carried_cm-1": {"50%": 30, "90%": 64}, "percent_of_heat_by_frequency_cm-1": {"0 to 20": 32, "20 to 40": 36, "40 to 60": 21, "60 to 80": 3, "80 to 100": 1, "100 to 120": 4, "over 120": 3}, "percent_of_heat_by_branch": {"1": 15, "2": 19, "3": 24, "4": 11, "5": 14, "6": 8, "7 to 18": 8}, "modes_that_carry_the_most_heat": [{"branch": 3, "at": "q = (1/17, 0, 0)", "equivalent_wavevectors": 6, "frequency_cm-1": 16, "speed_km_per_s": 3.0, "lifetime_ps": 120, "percent_of_heat": 5.2}, {"branch": 2, "at": "q = (1/17, 0, 0)", "equivalent_wavevectors": 6, "frequency_cm-1": 9, "speed_km_per_s": 1.7, "lifetime_ps": 300, "percent_of_heat": 4.3}, {"branch": 3, "at": "q = (1/17, 0, 1/7)", "equivalent_wavevectors": 12, "frequency_cm-1": 18, "speed_km_per_s": 2.8, "lifetime_ps": 52, "percent_of_heat": 3.4}, {"branch": 2, "at": "q = (1/17, 0, 1/7)", "equivalent_wavevectors": 12, "frequency_cm-1": 10, "speed_km_per_s": 1.6, "lifetime_ps": 130, "percent_of_heat": 2.7}, {"branch": 3, "at": "q = (0, 0, 1/7)", "equivalent_wavevectors": 2, "frequency_cm-1": 8, "speed_km_per_s": 2.0, "lifetime_ps": 350, "percent_of_heat": 1.6}, {"branch": 1, "at": "q = (1/17, 0, 1/7)", "equivalent_wavevectors": 12, "frequency_cm-1": 9, "speed_km_per_s": 1.2, "lifetime_ps": 120, "percent_of_heat": 1.5}, {"branch": 4, "at": "q = (1/17, 0, 2/7)", "equivalent_wavevectors": 12, "frequency_cm-1": 21, "speed_km_per_s": 2.4, "lifetime_ps": 34, "percent_of_heat": 1.3}, {"branch": 2, "at": "q = (1/17, 1/17, 1/7)", "equivalent_wavevectors": 12, "frequency_cm-1": 17, "speed_km_per_s": 1.7, "lifetime_ps": 67, "percent_of_heat": 1.2}], "heat_capacity_weighted_anharmonic_linewidth_percent_of_frequency": 2.6, "cubic_forces_at_classical_thermal_displacements_percent_of_harmonic": 19, "four_phonon_percent_of_heat_carrying_phonons_scattering": 13, "tunnelling_percent_of_conductivity": 2}, "structure": {"cell": {"a": 4.257, "c": 12.628}, "sites": [["Bi", "2b", "1/3", "2/3", 0], ["Te", "2b", "1/3", "2/3", 0.3619], ["Cl", "2a", 0, 0, 0.1324]], "relaxed_in": "r²SCAN+rVV10", "starting_structure": "a calculated one from the Materials Project"}, "ground_state": {"method": "r²SCAN+rVV10", "program": "dft", "energy_above_hull_meV_per_atom": 0, "magnetic_order": "none"}, "notes_on_the_results": {"notes": ["The conductivity would be 17% higher without four-phonon scattering, and 5% lower in the relaxation-time approximation.", "Our own correction for the longest sound waves, which phono3py's mesh samples poorly, gives 9% of the conductivity.", "The grains' walls are taken to scatter every phonon. The conductivity in grains includes 0.06 W/(m K) of tunnelling, which was calculated again with the walls' scattering added to the modes' widths. The values by axis within one grain include tunnelling.", "By the fitted force constants, the lowest optical mode at Γ is 19 cm⁻¹, moving the atoms mostly perpendicular to c, with 64% of its kinetic energy on Bi and 31% on Te; and the lowest mode of the waves that double the cell, at A, is 14 cm⁻¹, moving the atoms mostly perpendicular to c, with 61% of its kinetic energy on Bi and 32% on Te. Under 40 cm⁻¹ the fit can be off by tens of cm⁻¹, and can hide a weak instability. A mode can be low because its atoms are heavy, so these shares needn't show which atom is held most loosely.", "A separate calculation of its harmonic spectrum, by frozen waves, found no imaginary mode at its own wavevectors."]}, "run_times": {"this_property": ["Drawing of randomly displaced supercells: 1 s on 4 vCPUs (AMD EPYC).", "r²SCAN+rVV10 single point, 98 runs: from 7 s (18 atoms, 18 k-points) to 26 s (30 atoms, 8 k-points) on 16 vCPUs, summing to 17 min.", "r²SCAN+rVV10 single point, 30 runs: from 15 s to 23 s (both of those: 18 atoms, 16 k-points) on 4 vCPUs (AMD EPYC), summing to 9.8 min.", "r²SCAN DFPT permittivity and Born charges with their ground state (6 atoms, 147 k-points, further k-points of its own for the field's response): 1.9 min on 4 vCPUs (AMD EPYC).", "phono3py and FourPhonon, phonon Boltzmann transport with three-phonon scattering and randomly sampled four-phonon processes, after a fit of force constants to given forces (6 atoms, 2,023 three-phonon q-points): 3.6 min on 16 vCPUs (AMD EPYC).", "Together these used 6.2 vCPU-hours."]}}